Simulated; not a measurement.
{"property": "hyperfine couplings of a paramagnetic defect, as ESR and ENDOR would see them", "host": "monoclinic ZrO₂", "formula": "ZrO2", "defect": "C on a site of O next to Hf on a site of Zr", "symbol": "C_O–Hf_Zr", "charge": 3, "spin_S": "1/2", "lies_on": "site 2 of O's 2 kinds (3 Zr at a mean 2.09 Å in the crystal)", "method": "Every coupling is calculated by DFT, and not measured, in the plane-wave PAW program VASP 6.6.1 (a patched build), with the tensors as in Szász, Hornos, Marsman and Gali (Phys. Rev. B 88, 075202). Each is under its method's name: the screened hybrid HSE06; DD-PBE0, an unscreened hybrid with a share of 1/ε∞ = 0.206 of exact exchange (with ε∞ from r²SCAN in our DFT code); the meta-GGA r²SCAN; or the GGA PBEsol. With less exact exchange a trapped carrier tends to spread further. The cell has 144 sites, on r²SCAN's lattice from our DFT code, with the Γ point alone, a cutoff of 400 eV and the PAW files C, Hf_sv, O and Zr_sv_GW. The starting structure and the spin came from an earlier search over sites, shapes and spins, in r²SCAN and HSE06 in our DFT code. HSE06 relaxed it at that spin, aiming at forces under 0.05 eV/Å. Each method was then made self-consistent at that one structure and spin, from HSE06's orbitals. The contact term includes VASP's perturbative term for the core's polarisation at C and O, which VASP finds with a GGA's potential in every method. It leaves out the frozen core's polarisation at Hf and Zr. No quadrupole coupling is given for Hf, as the field gradient there depends too much on the PAW file or on spin–orbit coupling. The calculation is scalar-relativistic, with no spin–orbit coupling, and so has no g shift and no orbital term. It has no vibrations either. Nuclear spins, moments and abundances are from EasySpin's table, after Stone (IAEA INDC(NDS)-0658 and 0650).", "lab_check": "For nuclei other than transition-metal guests' own, the method passed its check against 73 measured couplings of 45 centres: HSE06's median error in a coupling's size was 7%, with 65 within 30%. DD-PBE0's was 7%, r²SCAN's 10% and PBEsol's 19%. HSE06's median error in 16 measured quadrupole couplings' sizes was 8%, and 58 of 71 centres had the point group of their source's model. Signs weren't checked, and many of the measured values were read from abstracts or from others' tables. Another 8 measured centres have no finished calculation.", "known_error": "In tests in HSE06 on a few centres, the largest coupling of the atom with the most spin changed by up to 7% in a cell twice as large (5 centres, in SiC, AlN, Si₃N₄ and HfO₂), by up to 3% with a higher cutoff and finer grids (9 centres), and by under 1% when relaxed further (10). In the first two of those tests, weaker couplings changed by up to 11% and 6%. All of those were at the Γ point. For five more centres in smaller cells of InGaZnO₄, In₂O₃ and ZnO, three of them at a mean-value point, the higher cutoff and finer grids changed none by over 4%. In narrower gaps the spin reaches further, and the errors are larger: for Se⁺ in Si, in PBEsol, 512 sites on a mesh changed the nearest Si's coupling by about 20%, and a weaker one by over a factor of two. Each PAW file was tested on a few small radicals or free ions, against all-electron X2C in PySCF in the same functional, with the coupling's operator by our own code. Each isotope below has VASP's error in a for the worst test with s-like spin, and for the worst with pure p or d spin, whose a comes from polarisation alone, where there was such a test. Those errors are percentages of the all-electron HSE06 value, and a positive one lies on the side away from zero. With p or d spin, much of r²SCAN's and PBEsol's difference from HSE06 in a is this error in the core's treatment, so b and the atoms' spins compare the functionals more fairly. The field gradients weren't tested in that way. Quadrupole couplings of B, Zn, Ga, Ge and In may be somewhat off. Searching 61 defects again, with three times the random moves, found a lower state at 7 of their 183 stable charges (4%).", "definitions": "Couplings are for H = S·A·I, with the state's whole spin S, and include the sign of the isotope's magnetic moment. The isotropic part a is the contact term. The axial part b is half of the dipolar principal value of largest size, so an axial tensor has a + 2b along its axis and a − b across it. At g = 2, 28.0 MHz splits a line by 1 mT. Vzz is the electric field gradient's principal value of largest size, and η is |Vxx − Vyy|/|Vzz|. In the methods other than HSE06, b and Vzz are from the principal values whose axes lie nearest to HSE06's. An atom's spin is the net spin, in electrons, of all the space that is nearer to it than to any other atom, so a vacancy's is shared among its neighbours. The parts by angular momentum are those within its PAW sphere, which misses much of a diffuse orbital and can take in some of a neighbour's. Places are in Å from the defect's middle. They and the axes are in the Cartesian frame of the primitive cell below. A small v is a vacancy.", "notes": ["A small a of Zr is rough, and wasn't used in finding the point group. The couplings were calculated with VASP's fine grid doubled. "], "structure_in_HSE06": {"in_words": "One C lies between the sites, with 2 O at 1.38 to 1.39 Å, 2 Zr at 2.33 to 2.64 Å and 1 Hf at 2.46 Å. One Hf lies on a 7-fold site of Zr, with 6 O at 2.03 to 2.30 Å and 1 C at 2.46 Å. A 3-fold site of O is empty, 1.04 Å from the C and 2.16 Å from the Hf. Those two atoms are 2.46 Å apart. Of the host's other atoms, these have drawn apart: Zr–O from 2.16 to 3.13 Å.", "atoms_as_element_x_y_z_spin": ["C 0.28 0.94 0.32 0.52", "Hf -1.05 -1.03 -0.31 0.05", "O 0.35 1.10 1.69 0.11", "O 0.10 2.12 -0.40 0.09", "O 0.28 -2.38 -1.03 0.00", "O -2.51 -2.13 0.68 0.00", "O -1.65 0.43 -1.72 0.01", "O -0.16 -1.58 1.55 0.00", "O -2.10 -2.07 -1.93 0.00", "Zr 1.62 -0.71 1.89 0.01", "Zr 2.23 1.63 -0.77 0.11", "O -2.16 0.56 0.92 0.02", "O 3.06 0.51 0.85 0.02", "O 1.19 0.89 -2.47 0.00", "Zr -1.53 2.11 2.30 0.01", "O 2.61 -2.11 0.68 0.00"]}, "spin_on_all_atoms_by_element": {"HSE06": {"C": 0.52, "Hf": 0.05, "O": 0.29, "Zr": 0.14}, "DD-PBE0": {"C": 0.52, "Hf": 0.05, "O": 0.29, "Zr": 0.14}, "r²SCAN": {"C": 0.52, "Hf": 0.05, "O": 0.29, "Zr": 0.15}, "PBEsol": {"C": 0.46, "Hf": 0.05, "O": 0.32, "Zr": 0.16}}, "isotopes": {"¹³C": {"I": "1/2", "γ/2π_MHz/T": 10.708, "natural_abundance_percent": 1.07, "tests_on_radicals": {"with s-like spin": {"all_electron_a_in_HSE06_MHz": 288, "VASP's_error_percent": {"HSE06": 1, "r²SCAN": 9, "PBEsol": 5}}, "with pure p spin": {"all_electron_a_in_HSE06_MHz": 83.2, "VASP's_error_percent": {"HSE06": 5, "r²SCAN": 40, "PBEsol": 19}}, "VASP's_error_in_b_in_HSE06_percent": 3}}, "¹⁷⁷Hf": {"I": "7/2", "γ/2π_MHz/T": 1.728, "Q_barn": 3.37, "natural_abundance_percent": 18.6, "tests_on_radicals": {"with pure d spin": "none", "with s-like spin": {"all_electron_a_in_HSE06_MHz": 511, "VASP's_error_percent": {"HSE06": 10, "r²SCAN": 10, "PBEsol": 12}}, "VASP's_error_in_b_in_HSE06_percent": -7}}, "¹⁷O": {"I": "5/2", "γ/2π_MHz/T": -5.774, "Q_barn": -0.0256, "natural_abundance_percent": 0.038, "tests_on_radicals": {"with s-like spin": {"all_electron_a_in_HSE06_MHz": -275, "VASP's_error_percent": {"HSE06": 3, "r²SCAN": 15, "PBEsol": 6}}, "with pure p spin": {"all_electron_a_in_HSE06_MHz": -58.8, "VASP's_error_percent": {"HSE06": 5, "r²SCAN": 69, "PBEsol": 19}}, "VASP's_error_in_b_in_HSE06_percent": 2}}, "⁹¹Zr": {"I": "5/2", "γ/2π_MHz/T": -3.975, "Q_barn": -0.176, "natural_abundance_percent": 11.22, "tests_on_radicals": {"with pure d spin": {"all_electron_a_in_HSE06_MHz": 241, "VASP's_error_percent": {"HSE06": 16, "r²SCAN": 58}}, "with s-like spin": {"all_electron_a_in_HSE06_MHz": -255, "VASP's_error_percent": {"HSE06": -12, "r²SCAN": -9, "PBEsol": -10}}, "VASP's_error_in_b_in_HSE06_percent": 0}}}, "about_the_shells": "No symmetry was imposed on the runs. The approximate point group has those of the crystal's operations that keep the nearby atoms within 0.07 Å (0.2 Å in a flexible network, if its bonds match), and the main spins and their couplings within 15%, in HSE06 or on a mesh if one was run. Spins and tensors are averaged over it, since the supercell and its k-point often have less symmetry than the defect. Where they split like nuclei by more than that, the group found is too low. A shell is the nuclei of one element that lie about as far from the defect's middle and whose principal values match within about 5% of the largest, by symmetry or by chance. Its values are their mean, and its place, neighbours and axis are those of one of them. Only the defect's own atoms, those with the most spin and the most strongly coupled are given, and none that lies nearly as close to the defect's image in the next cell. The values are for one frozen structure, whose spin can be gathered on fewer atoms than ESR finds. A real centre that hops or tunnels between like distortions shows their average, and one on another of the host's sites may differ.", "approximate_point_group": "C1", "shells": [{"nucleus": "¹³C", "count": 1, "role": "the defect's own and the one with the most spin in HSE06", "place_Å": "0.28 0.94 0.32", "neighbours": "2 O at 1.38 to 1.39 Å, 2 Zr at 2.33 to 2.64 Å and 1 Hf at 2.46 Å", "spin_on_each_atom": {"HSE06": 0.523, "DD-PBE0": 0.516, "r²SCAN": 0.518, "PBEsol": 0.464}, "spin_in_its_sphere_in_HSE06": {"s": 0.022, "p": 0.282}, "isotropic_a_MHz": {"HSE06": 89.7, "DD-PBE0": 85.9, "r²SCAN": 136, "PBEsol": 70.2}, "core's_part_of_a_in_HSE06_MHz": -62.8, "axial_b_MHz": {"HSE06": 56.8, "DD-PBE0": 56.1, "r²SCAN": 59.0, "PBEsol": 49.1}, "principal_values_in_HSE06_MHz": [203, 34.0, 31.7], "axis_of_b_in_HSE06": "0.97 0.25 0.01"}, {"nucleus": "¹⁷⁷Hf", "count": 1, "role": "the defect's own", "place_Å": "-1.05 -1.03 -0.31", "from_the_nearest_atom_with_the_most_spin_Å": 2.46, "neighbours": "6 O at 2.03 to 2.30 Å and 1 C at 2.46 Å", "spin_on_each_atom": {"HSE06": 0.05, "DD-PBE0": 0.05, "r²SCAN": 0.048, "PBEsol": 0.054}, "spin_in_its_sphere_in_HSE06": {"s": 0.002, "p": 0.004, "d": 0.037}, "isotropic_a_MHz": {"HSE06": 62.8, "DD-PBE0": 63.0, "r²SCAN": 57.2, "PBEsol": 63.0}, "axial_b_MHz": {"HSE06": 6.61, "DD-PBE0": 6.66, "r²SCAN": 6.11, "PBEsol": 6.61}, "principal_values_in_HSE06_MHz": [76.0, 56.4, 56.0], "axis_of_b_in_HSE06": "0.57 0.77 0.31"}, {"nucleus": "¹⁷O", "count": 1, "place_Å": "0.35 1.10 1.69", "from_the_nearest_atom_with_the_most_spin_Å": 1.38, "neighbours": "1 C at 1.38 Å and 2 Zr at 2.21 to 2.22 Å", "spin_on_each_atom": {"HSE06": 0.106, "DD-PBE0": 0.107, "r²SCAN": 0.103, "PBEsol": 0.111}, "spin_in_its_sphere_in_HSE06": {"s": 0.002, "p": 0.077}, "isotropic_a_MHz": {"HSE06": -11.5, "DD-PBE0": -10.3, "r²SCAN": -19.9, "PBEsol": -4.11}, "core's_part_of_a_in_HSE06_MHz": 14.3, "axial_b_MHz": {"HSE06": -18.6, "DD-PBE0": -18.6, "r²SCAN": -17.6, "PBEsol": -18.0}, "principal_values_in_HSE06_MHz": [-48.7, 7.88, 6.25], "axis_of_b_in_HSE06": "0.94 0.33 0.03", "quadrupole_coupling_eQVzz/h_MHz": {"HSE06": -7.25, "DD-PBE0": -7.2, "r²SCAN": -7.24, "PBEsol": -6.67}, "η_in_HSE06": 0.6}, {"nucleus": "¹⁷O", "count": 1, "place_Å": "0.10 2.12 -0.40", "from_the_nearest_atom_with_the_most_spin_Å": 1.39, "neighbours": "1 C at 1.39 Å and 3 Zr at 2.21 to 2.63 Å", "spin_on_each_atom": {"HSE06": 0.093, "DD-PBE0": 0.094, "r²SCAN": 0.091, "PBEsol": 0.098}, "spin_in_its_sphere_in_HSE06": {"s": 0.001, "p": 0.057}, "isotropic_a_MHz": {"HSE06": -10.0, "DD-PBE0": -9.28, "r²SCAN": -18.7, "PBEsol": -4.76}, "core's_part_of_a_in_HSE06_MHz": 10.6, "axial_b_MHz": {"HSE06": -14.8, "DD-PBE0": -14.8, "r²SCAN": -13.9, "PBEsol": -14.4}, "principal_values_in_HSE06_MHz": [-39.7, 6.46, 3.13], "axis_of_b_in_HSE06": "0.97 0.14 0.18", "quadrupole_coupling_eQVzz/h_MHz": {"HSE06": -7.81, "DD-PBE0": -7.75, "r²SCAN": -7.78, "PBEsol": -7.18}, "η_in_HSE06": 0.66}, {"nucleus": "⁹¹Zr", "count": 1, "place_Å": "2.23 1.63 -0.77", "from_the_nearest_atom_with_the_most_spin_Å": 2.33, "neighbours": "6 O at 2.06 to 2.21 Å and 1 C at 2.33 Å", "spin_on_each_atom": {"HSE06": 0.112, "DD-PBE0": 0.113, "r²SCAN": 0.112, "PBEsol": 0.115}, "spin_in_its_sphere_in_HSE06": {"s": 0.01, "p": 0.006, "d": 0.074, "f": 0.002}, "axial_b_MHz": {"HSE06": -12.0, "DD-PBE0": -11.9, "r²SCAN": -11.5, "PBEsol": -11.3}, "principal_values_in_HSE06_MHz": [-26.1, 14.4, 5.3], "axis_of_b_in_HSE06": "0.28 0.77 -0.57", "quadrupole_coupling_eQVzz/h_MHz": {"HSE06": 38.4, "DD-PBE0": 38.3, "r²SCAN": 37.9, "PBEsol": 36.7}, "η_in_HSE06": 0.22}, {"nucleus": "¹⁷O", "count": 1, "place_Å": "-2.16 0.56 0.92", "from_the_nearest_atom_with_the_most_spin_Å": 2.54, "neighbours": "3 Zr at 2.14 to 2.20 Å and 1 Hf at 2.30 Å", "spin_on_each_atom": {"HSE06": 0.023, "DD-PBE0": 0.024, "r²SCAN": 0.024, "PBEsol": 0.025}, "spin_in_its_sphere_in_HSE06": {"s": 0.002, "p": 0.013}, "isotropic_a_MHz": {"HSE06": -13.0, "DD-PBE0": -12.8, "r²SCAN": -14.9, "PBEsol": -11.1}, "core's_part_of_a_in_HSE06_MHz": 1.99, "axial_b_MHz": {"HSE06": -3.11, "DD-PBE0": -3.1, "r²SCAN": -3.27, "PBEsol": -3.07}, "principal_values_in_HSE06_MHz": [-19.2, -10.0, -9.81], "axis_of_b_in_HSE06": "0.89 0.25 -0.38", "quadrupole_coupling_eQVzz/h_MHz": {"HSE06": -1.07, "DD-PBE0": -1.05, "r²SCAN": -1.02, "PBEsol": -0.99}, "η_in_HSE06": 0.44}, {"nucleus": "⁹¹Zr", "count": 1, "place_Å": "-1.53 2.11 2.30", "from_the_nearest_atom_with_the_most_spin_Å": 2.92, "neighbours": "7 O at 2.09 to 2.23 Å", "spin_on_each_atom": {"HSE06": 0.009, "DD-PBE0": 0.009, "r²SCAN": 0.01, "PBEsol": 0.013}, "spin_in_its_sphere_in_HSE06": {"s": 0.002, "p": 0.001, "d": 0.006}, "isotropic_a_MHz": {"HSE06": -8.43, "DD-PBE0": -7.83, "r²SCAN": -7.2, "PBEsol": -8.37}, "axial_b_MHz": {"HSE06": -1.84, "DD-PBE0": -1.88, "r²SCAN": -1.8, "PBEsol": -2.17}, "principal_values_in_HSE06_MHz": [-12.1, -6.66, -6.53], "axis_of_b_in_HSE06": "0.74 -0.66 -0.11", "quadrupole_coupling_eQVzz/h_MHz": {"HSE06": 26.6, "DD-PBE0": 26.5, "r²SCAN": 25.9, "PBEsol": 25.9}, "η_in_HSE06": 0.58}, {"nucleus": "¹⁷O", "count": 1, "place_Å": "3.07 3.16 -1.95", "from_the_nearest_atom_with_the_most_spin_Å": 4.22, "neighbours": "4 Zr at 2.10 to 2.32 Å", "spin_on_each_atom": {"HSE06": 0.014, "DD-PBE0": 0.015, "r²SCAN": 0.016, "PBEsol": 0.017}, "spin_in_its_sphere_in_HSE06": {"s": 0.001, "p": 0.01}, "isotropic_a_MHz": {"HSE06": -7.07, "DD-PBE0": -6.91, "r²SCAN": -7.93, "PBEsol": -6.03}, "core's_part_of_a_in_HSE06_MHz": 1.58, "axial_b_MHz": {"HSE06": -2.18, "DD-PBE0": -2.21, "r²SCAN": -2.36, "PBEsol": -2.4}, "principal_values_in_HSE06_MHz": [-11.4, -4.93, -4.85], "axis_of_b_in_HSE06": "-0.05 0.90 -0.43", "quadrupole_coupling_eQVzz/h_MHz": {"HSE06": 0.73, "DD-PBE0": 0.71, "r²SCAN": 0.72, "PBEsol": 0.62}, "η_in_HSE06": 0.79}], "agreement_between_methods": {"about": "Each is against HSE06. The overlap is 1 − Σ|s − s′|/Σ(|s| + |s′|) over all atoms, and is 1 where their spins are the same. The counts and the mean are over the shells above that have a principal value of 5 MHz or more in HSE06, and the mean is of the changes' sizes, in the principal value whose axis lies nearest to that of HSE06's largest. DD-PBE0 has nearly HSE06's share of exact exchange in this host, so their agreement is little test.", "DD-PBE0": {"overlap_of_the_atoms'_spins": 0.99, "shells_with_the_same_sign_of_a": "7 of 8", "same_strongest_shell": true, "mean_change_in_the_largest_principal_value_percent": 3}, "r²SCAN": {"overlap_of_the_atoms'_spins": 0.99, "shells_with_the_same_sign_of_a": "8 of 8", "same_strongest_shell": true, "mean_change_in_the_largest_principal_value_percent": 13}, "PBEsol": {"overlap_of_the_atoms'_spins": 0.94, "shells_with_the_same_sign_of_a": "7 of 8", "same_strongest_shell": true, "mean_change_in_the_largest_principal_value_percent": 13}}, "host_crystal": {"space_group": "P2_1/c", "primitive_cell_Å": ["5.1534 0.0000 -0.0098", "0.0000 5.2249 0.0000", "-0.8617 0.0000 5.2606"], "supercell_matrix": [[-1, -2, -1], [1, -2, 1], [-2, 1, 1]], "nearest_image_Å": 12.5}, "run_times": ["a rough start in PBEsol or PBEsol+U, an HSE06 relaxation, and the couplings in HSE06 and then in the three other methods, in VASP (144 atoms): 12,376 s on 16 vCPUs (Intel Xeon)."]}